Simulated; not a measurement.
{"formula": "Mg2CrI6", "space_group": "C2/m", "property": "electric field gradients and quadrupole couplings", "method": {"name": "r²SCAN+U+rVV10 (U = 1 eV on Cr)", "program": "dft", "known_error": "In our tests on 74 crystals, none a known magnet or with a U, 83 quadrupole couplings lay typically 10% from the measured ones, but small ones can be far off, and in four salts with nearly degenerate d orbitals Fe's Mössbauer splittings were mostly 1.6 to 3 times too large."}, "notes": ["The gradients are for atoms at rest. Vzz is the tensor's principal value of largest size. A coupling is the size of eQVzz/h, for the isotope's tabulated quadrupole moment Q (Stone, IAEA, INDC(NDS)-0833, 2021). A site's number counts its element's sites in the structure's order.", "Spin–orbit coupling is left out, which can move the gradients at and beside I. In our tests it moved some heavy elements' by next to nothing, and Bi's in Bi₂Se₃ by over half.", "The gradients are those of the magnetic state, whose order, uneven filling of the orbitals or slight distortion can give a site a gradient or an asymmetry that the structure's symmetry forbids. Where it makes a site's atoms differ, the largest is given. An NQR line leaves out the hyperfine field of that order, which would split it.", "The remaining notes are on the crystal's structure and ground state.", "In our tests on five chlorides and bromides, the gap in r²SCAN with a U was up to 1.5 eV too narrow.", "r²SCAN+U+rVV10 can choose the wrong magnetic order, or give one to a crystal that really has none."], "caution": "Some of these results are doubtful; see the notes after them.", "values": {"sites": {"Mg": {"Vzz_1e21_V_per_m2": 0.26, "asymmetry": 0.42, "isotope": "25Mg", "quadrupole_coupling_size_MHz": 1.26, "highest_NQR_line_MHz": 0.365}, "Cr": {"Vzz_1e21_V_per_m2": -5.98, "asymmetry": 0.11, "isotope": "53Cr", "quadrupole_coupling_size_MHz": 21.7, "highest_NQR_line_MHz": 10.9}, "I1": {"Vzz_1e21_V_per_m2": -4.04, "asymmetry": 0.8, "Vzz_axis": "at 61° to its shortest bond (to Mg)", "isotope": "127I", "quadrupole_coupling_size_MHz": 67.1, "highest_NQR_line_MHz": 18.3}, "I2": {"Vzz_1e21_V_per_m2": -4.09, "asymmetry": 0.77, "Vzz_axis": "at 61° to its shortest bond (to Mg)", "isotope": "127I", "quadrupole_coupling_size_MHz": 68.0, "highest_NQR_line_MHz": 18.7}, "I3": {"Vzz_1e21_V_per_m2": -18.6, "asymmetry": 0.63, "Vzz_axis": "at 89° to its shortest bond (to Cr)", "isotope": "127I", "quadrupole_coupling_size_MHz": 310, "highest_NQR_line_MHz": 87.1}}}, "structure": {"cell": {"a": 7.288, "b": 4.072, "c": 20.638, "beta": 92}, "sites": [["Mg", "4i", 0.3455, 0, 0.6676], ["Cr", "2a", 0, 0, 0], ["I", "4i", 0.0206, 0, 0.7488], ["I", "4i", 0.3298, 0, 0.4136], ["I", "4i", 0.3632, 0, 0.92]], "relaxed_in": "r²SCAN+U+rVV10 (U = 1 eV on Cr)", "starting_structure": "a calculated one, made by putting other elements into a structure from the Materials Project or the Crystallography Open Database and relaxing it with the learned potential PET-OMat"}, "ground_state": {"method": "r²SCAN+U+rVV10", "program": "dft", "energy_above_hull_meV_per_atom": 5, "magnetic_order": "antiferromagnetic"}, "notes_on_the_results": {"notes": ["By Löwdin's projections, I1's p orbital along the axis of Vzz holds 1.90 electrons, and the two across it 1.87 each on average; I2's p orbital along the axis of Vzz holds 1.90 electrons, and the two across it 1.87 each on average; I3's p orbital along the axis of Vzz holds 1.89 electrons, and the two across it 1.75 each on average. These counts move charge from anions to cations, so they compare only between sites with like neighbours, and to about 0.03 electron. In our tests an imbalance of under 0.2 electron followed the gradient poorly.", "Where the asymmetry is near 1, Vzz's sign and axis say little.", "The remaining notes are on the crystal's structure and ground state.", "The electrons with a U may settle in several states, and this is the lowest that a search found in this cell."]}, "run_times": {"this_property": ["r²SCAN+U+rVV10 single point with electric field gradients (18 atoms, 80 k-points, spin-polarised): 27 s on 16 vCPUs (AMD EPYC).", "r²SCAN+U+rVV10 single point (18 atoms, 80 k-points, spin-polarised): 58 s on 16 vCPUs (Intel Xeon).", "Together these used 23 vCPU-minutes."]}}